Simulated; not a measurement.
{"formula": "Sr2CuAl", "space_group": "Amm2", "property": "optical response and colour of a metal", "method": {"name": "r²SCAN", "program": "dft", "known_error": "In our tests on 21 metals, its reflectance near 633 nm missed the measured one by 4 percentage points in the median, but by 19 to 28 in copper, TiN and AuAl₂, and in an earlier test by 38 in VN."}, "notes": ["The spectrum is that of independent particles, without local fields or spin–orbit coupling. The free electrons' damping isn't calculated, but taken as 0.1 eV. The transitions between bands are smeared by 0.1 eV, and their lifetimes, which would smooth peaks and dips, are left out.", "A reflectance is a flat surface's at normal incidence, and the colour is that of its mirror reflection in daylight. They and ε are means over polarisations. The film is free-standing and has that mean ε, and the sunlight is AM1.5G. The sphere is far smaller than the wavelength, and a value for a range is a mean over photon energy. The dip is the lowest clear local minimum from 390 to 750 nm, and its place is only rough.", "r²SCAN puts the filled d bands of Cu too high, so any transitions from them begin too low, in a true metal by some tenths of an eV.", "The lowest plasmon is taken as the first energy at which ε₁ rises through zero with an ε₂ under 2, or under 5 if that zero is sharp. The strongest peak of energy loss can lie far higher. Over 8 eV ε₁ often grazes zero, so the plasmon can be many eV wide, and another zero could have counted. Its energy hasn't been tested against measurement."], "caution": "The crystal's structure or ground state is in some doubt; see the notes after the results.", "structure": {"cell": {"a": 4.464, "b": 5.048, "c": 11.003}, "sites": [["Sr", "2a", 0, 0, 0], ["Sr", "2b", 0.5, 0, 0.2927], ["Cu", "2a", 0, 0, 0.6923], ["Al", "2b", 0.5, 0, 0.6041]], "relaxed_in": "r²SCAN", "starting_structure": "a calculated one from the Alexandria database"}, "values": {"unscreened_plasma_energy_of_free_electrons_eV": 3.59, "least_unscreened_plasma_energy_over_polarisations_eV": 1.88, "polarisation_of_plasmon_and_onset": "along a", "lowest_plasmon_eV": 9.81, "interband_onset_eV": null, "reflectance_percent": {"450 nm": 56, "550 nm": 53, "633 nm": 58, "650 nm": 61}, "permittivity_at_633_nm": {"ε1": -6.4, "ε2": 7.2}, "dip_in_reflectance": {"wavelength_nm": 550, "reflectance_percent": 53}, "interband_ε2": {"0.5 eV": 52, "0.75 eV": 28, "1 eV": 18, "1.25 eV": 16, "1.5 eV": 18, "2 eV": 6.6, "3 eV": 5.0, "5 eV": 2.8}, "plasmonic_quality_−ε1/ε2_at_633_nm": 0.88, "colour_CIELAB": {"L*": 79, "a*": 1, "b*": -1, "C*": 2}, "sunlight_absorbed_by_an_opaque_piece_percent": 39, "daylight_through_a_10_nm_film_percent": 47, "width_of_hyperbolic_range_eV": 0.18, "absorption_of_a_small_sphere_in_water_um2_per_um3": {"400 to 700 nm": 37, "700 to 1350 nm": 6.3}, "mean_interband_ε2_from_800_to_2500_nm": 24}, "ground_state": {"method": "r²SCAN", "program": "dft", "energy_above_hull_meV_per_atom": 85, "magnetic_order": "none"}, "notes_on_the_results": {"notes": ["The free electrons' plasma energy is 3.59 eV (5.4 along a, 2.5 along b and 1.9 along c). The plasmon is given for light polarised along a, where the crystal conducts best. With the transitions between bands, the lowest plasmon lies at 9.81 eV, where that polarisation's ε₁ rises through zero and ε₂, with the free electrons' part, is 0.55.", "Up to 8 eV, the mean ε₂ of the transitions between bands has local peaks of 9.8 at 2.4 eV and 5.3 at 4.2 eV. For light polarised along a, the ε₂ of the transitions between bands is already over 1 at 0.3 eV, the lowest energy that is looked at, so no onset is given. A clear window, in which it stays under 1 just above the plasmon, is looked for only where the plasmon lies under 5 eV.", "At 633 nm, by axis, ε is −13 + 3.6i along a, 0.40 + 4.6i along b and −6.6 + 13i along c. Depending on the polarisation, it reflects 87% along a, 28% along b and 59% along c, a contrast of 59 points.", "Between 0.5 and 5 eV, a small sphere of it in water absorbs with its most prominent peak at 4.58 eV, where its cross-section for each volume is 125 μm² per μm³ and ε is −2.8 + 2.4i for the polarisation that absorbs most. The sphere's plasmon needs ε₁ near −3.5 and a small ε₂.", "From 1.06 eV to 1.24 eV the crystal is hyperbolic: ε₁ is negative for one polarisation and positive for another, and in both larger in size than ε₂. The loss matters least at 1.16 eV, where ε is −34 + 15i along a, −6.8 + 18i along b and 19 + 17i along c. Its lower end is set by the positive ε₁, and just beyond it ε is 15 + 15i along c. Its upper end is set by the positive ε₁, and just beyond it ε is 21 + 21i along c.", "The remaining notes are on the crystal's structure and ground state.", "Another structure of this formula, one from Alexandria in space group R3m, lies 30 meV per atom below the crystal."]}, "run_times": {"this_property": ["r²SCAN single point with independent-particle optics (4 atoms, 504 k-points, 252-point k-mesh for the optics, 66 bands, k·p interpolation between the k-points): 76 s on 4 vCPUs (Intel Xeon)."]}}